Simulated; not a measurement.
{"formula": "TlScSn2Cl8", "space_group": "P-1", "property": "relaxed structure and formation energy", "method": {"name": "r²SCAN+rVV10", "program": "our DFT code"}, "notes": ["The values with spin–orbit coupling rest on a further run, with no atom moved. All the others leave it out. In our tests on six compounds, our DFT code and VASP differed by 0.01 eV per atom on average in the coupling's effect on the formation energy.", "The hull is built from a list of measured and predicted phases of these elements, in the same method. Most of those were relaxed by a learned potential and then loosely by DFT, which in a few left the potential's cell as it was.", "In our tests the cohesive energies of 22 transition metals missed by 0.4 eV per atom on average, and a compound carries its elements' errors in proportion.", "Without spin–orbit coupling, which lowers free atoms of Tl, Pb, Bi and Po, the cohesive energy is too high.", "A label such as Cl1 counts that element's sites, in the structure's order.", "Our list of phases has no other structure of this formula, so none was compared.", "The gap of a halide in r²SCAN+rVV10 is typically 25 to 35% too narrow, by our tests."], "caution": "Some of these results are doubtful; see the notes after them.", "structure": {"cell": {"a": 5.988, "b": 6.92, "c": 8.146, "alpha": 92.56, "beta": 105.58, "gamma": 93.44}, "sites": [["Tl", "1a", 0, 0, 0], ["Sc", "1b", 0, 0, 0.5], ["Sn", "2i", 0.5311, 0.5767, 0.2652], ["Cl", "2i", 0.2075, 0.2224, 0.3564], ["Cl", "2i", 0.1549, 0.7192, 0.3787], ["Cl", "2i", 0.3498, 0.0509, 0.7628], ["Cl", "2i", 0.2472, 0.596, -0.0299]], "relaxed_in": "r²SCAN+rVV10", "before_relaxation": {"source": "a calculated one from the Alexandria database", "space_group": "P-1", "cell": {"a": 6.316, "b": 6.9, "c": 8.82, "alpha": 95.15, "beta": 90.84, "gamma": 92.87}, "sites": [["Tl", "1a", 0, 0, 0], ["Sc", "1b", 0, 0, 0.5], ["Sn", "2i", 0.4917, 0.5317, 0.2573], ["Cl", "2i", 0.2116, 0.1705, 0.3134], ["Cl", "2i", 0.2165, 0.6996, 0.4568], ["Cl", "2i", 0.2596, 0.1247, 0.7146], ["Cl", "2i", 0.2753, 0.6303, 0.0319]]}}, "values": {"formation_energy_eV_per_atom": -1.628, "energy_above_hull_meV_per_atom": 35, "cohesive_energy_eV_per_atom": 3.63, "band_gap_eV": 3.1, "gap_is_direct": false, "least_direct_gap_eV": 3.22, "density_g_per_cm3": 3.95, "volume_Å3_per_atom": 26.99, "magnetic_order": "none", "formation_energy_with_spin_orbit_eV_per_atom": -1.607, "band_gap_with_spin_orbit_eV": 3.07, "least_direct_gap_with_spin_orbit_eV": 3.18, "dimensions_of_bonding": 3, "is_polar": false, "nearest_neighbours_Å": {"Sc–Cl": 2.45, "Sn–Cl": 2.56, "Tl–Cl": 3.13}, "neighbours": {"Tl": "8 Cl at 3.13 to 3.66 Å [2 more Cl at 3.90 Å]", "Sc": "6 Cl (2 at 2.45, 2 at 2.48 and 2 at 2.56 Å) [ScCl₆ octahedron, angles 86 to 94°]", "Sn": "6 Cl (4 at 2.56 to 2.87 and 2 at 3.26 to 3.27 Å) [2 more Cl at 3.66 to 3.77 Å]", "Cl1": "1 Sc at 2.45 Å, 1 Tl at 3.13 Å and 2 Sn at 3.26 and 3.27 Å", "Cl2": "1 Sc at 2.48 Å, 1 Sn at 2.86 Å (Sc–Cl–Sn 147°) and 1 Tl at 3.66 Å", "Cl3": "1 Sc at 2.56 Å, 1 Sn at 2.67 Å (Sc–Cl–Sn 99°) and 1 Tl at 3.22 Å", "Cl4": "2 Sn at 2.56 and 2.87 Å (105° apart) and 1 Tl at 3.27 Å"}, "shortest_distances_of_other_pairs_Å": {"Sc–Sn": 3.97}, "lowest_mixture_of_other_formulas": [{"formula": "TlSn2Cl5", "space_group": "I4/mcm", "share_of_atoms": 0.667, "formation_energy_eV_per_atom": -1.239, "structure_is_by_analogy": true}, {"formula": "ScCl3", "space_group": "R-3", "share_of_atoms": 0.333, "formation_energy_eV_per_atom": -2.51, "structure_is_from": "the Materials Project"}], "energy_above_that_mixture_meV_per_atom": 35}, "notes_on_the_results": {"notes": ["DFT reaches this structure both by itself and after a learned potential has taken the relaxation's first steps. No distortion of lower symmetry was looked for, except any that an order of spins or orbitals brings, so the crystal may be unstable against one.", "The crystal's relaxation moved far from the starting structure.", "Through its 8 Cl, Tl shares faces with 2 Sc, edges with 2 Sn, and corners with 8 Sn. Through its 6 Cl, Sc shares faces with 2 Tl, edges with 2 Sn, and corners with 4 Sn. Through its 6 Cl, Sn shares edges with 1 Tl, 1 Sc and 2 Sn, and corners with 4 Tl and 2 Sc.", "The formation energy is relative to hcp Tl, hcp Sc (ferromagnetic in r²SCAN+rVV10, unlike the real metal; the moments lower that metal by about 40 meV per Sc atom), grey Sn and Cl₂ molecules.", "No moments survive from a start with parallel spins.", "The band gap is indirect, from the zone-boundary point k = (0, 0.5, −0.5) to the zone-boundary point k = (−0.5, 0.5, 0.5). The least direct gap lies at the zone-boundary point k = (0, 0.5, −0.5). Here k is in the reciprocal axes of the conventional cell."], "on_the_method": {"known_error": "On compounds with a large volume per atom in our tests, it missed measured formation enthalpies by 0.06 eV per atom and volumes by 1.7% on average. Its competing phases and elements may have used any of our builds. Put on one zero, their energies agreed within 0.13 meV per atom in nine of ten, but about one magnetic run in fifty ended in another state."}}, "run_times": {"relaxation_and_ground_state": ["The learned potential PET-MAD, first guess at the structure, which DFT may not use (12 atoms): 15 s on 4 vCPUs (Intel Xeon).", "Our DFT code, r²SCAN+rVV10 single point, 2 runs (12 atoms, spin-polarised): 8 s (36 k-points) and 14 s (30 k-points) on 16 vCPUs.", "Our DFT code, r²SCAN+rVV10 single point (12 atoms, 24 k-points): 10 s on 4 vCPUs (Intel Xeon).", "Our DFT code, r²SCAN+rVV10 relaxation, 4 runs (12 atoms): from 8 s (24 k-points, 5 steps) to 12 s (144 k-points, 2 steps) on 16 vCPUs (Intel Xeon), summing to 41 s.", "Our DFT code, r²SCAN+rVV10 single point with band energies, 3 runs (12 atoms, 36 k-points): from 4 s (bands at 15 k-points) to 9 s (bands at 141 k-points) on 16 vCPUs (Intel Xeon), summing to 21 s.", "Our DFT code, r²SCAN+rVV10+SOC single point with band energies (12 atoms, 24 k-points, bands at 12 k-points): 9 s on 16 vCPUs (Intel Xeon).", "Together these used 26 vCPU-minutes."]}}